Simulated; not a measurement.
{"material": "amorphous Si₇₄P₂₆ oxide", "nominal_atomic_percent": {"O": 68.05, "P": 8.31, "Si": 23.64}, "how_its_cells_were_made": "The learned potential PET-MAD-S 1.6 cooled 6 melts of about 98 atoms (starting temperature 4300 to 4500 K) at 95 to 99 K/ps, with its pressure corrected to DFT's, to 45% of their starting temperature, and then to 300 K in a few ps. VASP, in r²SCAN+rVV10 without spin, then relaxed each glass's atoms and volume at 0 K. Springs kept the hot anions from pairing. So fast a quench leaves more disorder than a real glass has, and the composition may really crystallise or unmix.", "cell": "Number 2 of 6. One cell's values scatter about the glass's.", "atoms_in_the_cell": {"O": 66, "P": 8, "Si": 23}, "structure": {"method": "A learned potential's quench, last relaxed in r²SCAN+rVV10 by our DFT code.", "cubic_cell_side_angstrom": 10.912, "positions_angstrom": {"O": [[2.43, 7.98, 0.65], [1.75, 10.88, 10.02], [9.5, 5.84, 2.34], [9.12, 5.6, 10.59], [6.52, 7.98, 7.54], [4.96, 9.83, 6.97], [2.36, 3.82, 1.95], [2.32, 4.55, 7.94], [6.71, 0.78, 3.2], [2.55, 10.17, 5.76], [0.16, 9.34, 0.52], [2.09, 10.38, 3.14], [8.57, 3.64, 6.45], [9.09, 8.25, 3.26], [4.19, 5.37, 0.9], [5.6, 7.9, 2.5], [5.87, 4.34, 6.26], [4.68, 10.62, 4.65], [9.79, 8.17, 6.64], [2.73, 3.46, 10.64], [0.06, 5.17, 9.07], [8.66, 10.24, 7.76], [10.39, 6.51, 4.59], [9.05, 0.09, 5.18], [3.46, 4.03, 5.11], [7.35, 7.35, 0.41], [0.34, 6.82, 10.82], [0.14, 4.14, 6.71], [7.08, 5.75, 9.13], [2.01, 1.97, 4.13], [7.09, 9.73, 5.76], [3.33, 0.37, 7.92], [8.79, 7.84, 9.13], [4.39, 0.1, 10.37], [6.54, 3.74, 10.63], [4.06, 6.04, 6.79], [10.88, 9.3, 8.77], [10.85, 0.53, 3.58], [4.89, 7.78, 10.83], [8.97, 2.72, 10.33], [6.31, 9.75, 0.65], [8.98, 2.04, 3.49], [0.26, 4.4, 0.6], [7.22, 1.36, 6.59], [0.9, 6.61, 6.87], [3.31, 8.2, 3.88], [6.88, 2.94, 4.73], [10.09, 2.06, 8.13], [10.05, 0.46, 10.07], [4.6, 0.1, 1.93], [4.75, 4.56, 8.94], [0.49, 7.51, 2.48], [10.47, 2.04, 5.54], [4.5, 2.11, 3.55], [4.65, 2.91, 1.14], [6.32, 1.29, 0.42], [0.93, 8.57, 4.96], [3.07, 6.49, 9.35], [3.91, 1.65, 6.03], [3.26, 8.96, 9.22], [7.03, 3.08, 2.03], [5.53, 8.06, 5.21], [0.6, 2.42, 10.13], [6.82, 3.16, 8.14], [4.81, 5.94, 4.19], [1.21, 1.66, 1.57]], "P": [[10.63, 5.46, 10.55], [9.9, 7.03, 3.12], [5.36, 0.03, 0.61], [6.03, 8.82, 6.46], [9.82, 1.18, 4.47], [6.15, 2.82, 0.82], [3.5, 4.1, 0.95], [10.08, 1.98, 9.72]], "Si": [[3.62, 5.45, 8.24], [7.36, 2.24, 3.43], [3.15, 10.54, 9.28], [4.79, 7.53, 3.88], [8.03, 6.71, 9.99], [0.05, 7.48, 5.75], [9.97, 3.01, 6.79], [3.87, 0.02, 6.33], [1.32, 3.04, 0.61], [7.0, 3.09, 6.44], [3.44, 2.48, 4.74], [0.85, 7.95, 1.0], [1.43, 0.95, 3.02], [6.32, 4.33, 9.07], [0.29, 10.2, 10.07], [6.04, 8.08, 0.96], [7.96, 10.88, 6.44], [5.11, 0.61, 3.46], [9.48, 8.85, 8.06], [0.89, 5.19, 7.63], [4.62, 5.09, 5.57], [2.25, 9.31, 4.42], [3.4, 7.75, 10.28]]}}, "density": {"method": "The volume that VASP's r²SCAN+rVV10 gave after the learned potential's quench.", "known_error": "It was 4% from the measured density (root mean square) in 45 oxide glasses and dense films.", "g_per_cm3": 2.49}, "thermal_conductivity": {"method": "Calculated by the harmonic theory of Allen and Feldman, in r²SCAN+rVV10 without spin, by our plane-wave PAW DFT code. That relaxed the cell's atoms again at its volume, to 0.003 eV/Å, and found its force constants by perturbation theory, at 500 eV and Γ. They were interpolated to 4×4×4 wavevectors, with the long-ranged forces of the Born charges. A mode's diffusivity sums its couplings to the others by the heat flux, and we gave that sum's delta function a Gaussian's standard deviation of 1.6 meV, which is four spacings of the lower half of the modes. The modes have Bose–Einstein statistics, and the structure is frozen at every temperature. Anharmonicity, the long free paths of sound waves, any electrons' heat and a film's interfaces are left out.", "known_error": "It usually reads low, and it failed its check on films. For about 55 bulk oxide glasses at room temperature, it gave a median 0.8 of the measured value, and 0.65 to 1.1 for eight in ten. About a quarter of those were measured as diffusivities, which we multiplied by our own heat capacities. For 19 oxide and nitride films the median was 0.8 too, but that range was 0.5 to 1.6, and it predicted the changes between one laboratory's films no better than assuming none. In–Zn and In–Ga–Zn oxides read 0.45 to 0.75, and no oxide of Hf or Zr could be checked. Other temperatures are nearly unchecked, and the cold values can be much lower still, as Si₃N₄'s was at 100 K.", "at_300_k_w_per_m_k": 0.924, "along_x_y_and_z_at_300_k_w_per_m_k": [0.88, 0.874, 1.02], "by_temperature_w_per_m_k": {"100 K": 0.44, "150 K": 0.623, "200 K": 0.755, "250 K": 0.851, "300 K": 0.924, "400 K": 1.02, "500 K": 1.09, "600 K": 1.13}}, "dielectric_response": {"method": "Perturbation theory in r²SCAN+rVV10 by our DFT code, on a shifted 2×2×2 mesh, with the ions' part from the harmonic modes at Γ. One soft mode can dominate that part in a cell.", "known_error": "These weren't themselves checked against measurements. In 356 oxide cells both constants were a median 2% above those of a method in VASP, whose static constant erred by about 25% against measured oxides. That one was 1.6 to 1.8 times too high for five of nine films with much La or Zr, and only 0.4 to 0.6 of the four highest measured constants, those of Nb₂O₅, SrTa₂O₆, LaLuO₃ and a bismuth borate.", "electronic_dielectric_constant": 2.32, "static_dielectric_constant": 4.75, "mean_born_charges_e": {"O": -1.6, "P": 3.53, "Si": 3.37}}, "run_times": ["r²SCAN+rVV10 relaxation, perturbation theory with a field and Allen–Feldman sums in our DFT code (97 atoms): 415 s on 16 vCPUs (AMD EPYC)."]}